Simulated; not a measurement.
{"material": "amorphous Mg₀.₈Nd₀.₂O₁.₁ on GaN", "family": "amorphous insulators on GaN and silicon carbide", "design": {"channel": "GaN", "host": "Mg", "guest": "Nd", "share": 0.2, "nitrogen": 0}, "what": "one periodic stack of partly crystallised Mg₀.₈Nd₀.₂O₁.₁ and GaN(0001), with two interfaces", "formula": "Ga120Mg48Nd12H18N120O75", "method": "Quenched from the melt with the learned potential PET-MAD, and partly relaxed in r²SCAN (our DFT code) with the channel's inner planes held. The barriers use this stack's line-up, HSE06 edges for the channel, and dielectric-dependent PBE0 edges for the vibrating glass. The channel is two mirrored halves, whose backs are capped with hydrogen and face each other across a gap.", "check_against_measurements": {"summary": "Barriers for holes were compared with 18 photoemission values from three groups, mostly of simple oxides on GaN. A change of insulator within one group's values was 0.63 eV off, against 1.03 eV for predicting no change, but among the metal oxides alone it was hardly better than predicting no change. Barriers for electrons failed the same check (1.6 eV off, no better than no change), and oxynitrides, the interface's own dipole and the other properties are unchecked.", "properties": {"barrier for holes": {"bar": "missed, with an error in a change of 0.63 eV, where 0.5 was allowed and predicting no change gives 1.03", "least_change_taken_as_resolved": "0.65 eV"}}, "failed": {"barrier for electrons": "an error in a change of 1.63 eV, against a bar of 0.50 and 1.60 for predicting no change"}}, "known_limit": "Against 12 measured cases on GaN and SiC, ten of this method's conduction edges were within about 0.8 eV, as often high as low. MgO's was about 3 eV too low, and that of an oxide of Al and Ti 1.5 eV too high. So a change in the barrier for electrons between insulators was no better than predicting none. Where our DFT code holds a lanthanide's 4f shell in the core, it uses pslibrary's PAW files with an added f projector. That projector was set by agreement with VASP, so a repeat in VASP isn't wholly independent.", "caveats": ["The learned potential treated Nd as La. DFT has Nd with its 4f shell in the core, so the edges leave out any 4f levels.", "By our own rule, a cell is partly crystallised if its cations' strongest Bragg peak is over half a perfect crystal's. Glassy ones have 0.15 to 0.4 of it, and some lie between.", "The hybrid's gaps of these glasses can miss those of real films by about 2 eV either way. Silica's is 9.9 eV against a measured 8.9 (Afanas'ev and Stesmans, 2000), and MgO's barriers on GaN are 2.3 eV for holes and 0.1 for electrons, against a measured 1.2 and 2.8 (Supardan and colleagues, 2019)."], "why_null": "On GaN, this method put the conduction edge about 3 eV too low for MgO, and 1.5 eV too high for an oxide of Al and Ti, so it gives no barrier for electrons for insulators like those.", "against_photoemission": "This very pair wasn't compared. In the check's MgO on GaN, the insulator's conduction edge over the channel's valence edge is 2.91 eV below one group's measured value, and the barrier for holes is 1.12 eV above one group's measured value. This design may miss by another amount.", "quench_ps": 13.8, "partly_crystallised": true, "strongest_bragg_peak_of_the_cations": 0.547, "barriers_ev": {"electrons": null, "holes": 1.617}, "r2scan_gap_at_one_k_point_ev": 2.263, "largest_force_left_ev_angstrom": 0.082, "structure_from_learned_potential": {"lattice_angstrom": [[9.567, 5.524, 0.0], [-9.567, 5.524, 0.0], [0.0, 0.0, 46.487]], "sites_fractional": [["Ga", 0.002, 0.502, 0.6036], ["Ga", 0.166, 0.8285, 0.6028], ["Ga", 0.0004, 0.0015, 0.6034], ["Ga", 0.1662, 0.3334, 0.6033], ["Ga", 0.3354, 0.6661, 0.6037], ["Ga", 0.334, 0.1644, 0.6047], ["Ga", 0.4969, 0.4964, 0.602], ["Ga", 0.667, 0.8354, 0.602], ["Ga", 0.4987, 0.9977, 0.6049], ["Ga", 0.6667, 0.3343, 0.6046], ["Ga", 0.8322, 0.6658, 0.6047], ["Ga", 0.8327, 0.1695, 0.6026], ["N", 0.1688, 0.6651, 0.5892], ["N", 0.3325, 0.998, 0.5903], ["N", 0.1682, 0.1662, 0.5901], ["N", 0.3322, 0.4991, 0.5891], ["N", 0.4997, 0.8339, 0.5895], ["N", 0.4991, 0.3301, 0.5897], ["N", 0.6667, 0.6659, 0.59], ["N", 0.8345, 0.002, 0.5893], ["N", 0.6632, 0.1659, 0.5902], ["N", 0.8337, 0.5013, 0.5903], ["N", 0.9985, 0.8322, 0.5904], ["N", 0.0003, 0.3349, 0.5893], ["Ga", 0.1671, 0.6662, 0.5475], ["Ga", 0.3337, 1.0, 0.5481], ["Ga", 0.1673, 0.1667, 0.548], ["Ga", 0.3329, 0.5, 0.5474], ["Ga", 0.4995, 0.8335, 0.5477], ["Ga", 0.4999, 0.3323, 0.5478], ["Ga", 0.6671, 0.6664, 0.5478], ["Ga", 0.8339, 0.0005, 0.5475], ["Ga", 0.6657, 0.1664, 0.5481], ["Ga", 0.8333, 0.5, 0.5481], ["Ga", 0.9995, 0.8329, 0.548], ["Ga", 0.0003, 0.3337, 0.5476], ["N", 0.0, 0.5, 0.5339], ["N", 0.1667, 0.8333, 0.5339], ["N", 0.0, 0.0, 0.5339], ["N", 0.1667, 0.3333, 0.5339], ["N", 0.3333, 0.6667, 0.5339], ["N", 0.3333, 0.1667, 0.5339], ["N", 0.5, 0.5, 0.5339], ["N", 0.6667, 0.8333, 0.5339], ["N", 0.5, 0.0, 0.5339], ["N", 0.6667, 0.3333, 0.5339], ["N", 0.8333, 0.6667, 0.5339], ["N", 0.8333, 0.1667, 0.5339], ["Ga", 0.0, 0.5, 0.4918], ["Ga", 0.1667, 0.8333, 0.4918], ["Ga", 0.0, 0.0, 0.4918], ["Ga", 0.1667, 0.3333, 0.4918], ["Ga", 0.3333, 0.6667, 0.4918], ["Ga", 0.3333, 0.1667, 0.4918], ["Ga", 0.5, 0.5, 0.4918], ["Ga", 0.6667, 0.8333, 0.4918], ["Ga", 0.5, 0.0, 0.4918], ["Ga", 0.6667, 0.3333, 0.4918], ["Ga", 0.8333, 0.6667, 0.4918], ["Ga", 0.8333, 0.1667, 0.4918], ["N", 0.1667, 0.6667, 0.478], ["N", 0.3333, 1.0, 0.478], ["N", 0.1667, 0.1667, 0.478], ["N", 0.3333, 0.5, 0.478], ["N", 0.5, 0.8333, 0.478], ["N", 0.5, 0.3333, 0.478], ["N", 0.6667, 0.6667, 0.478], ["N", 0.8333, 1.0, 0.478], ["N", 0.6667, 0.1667, 0.478], ["N", 0.8333, 0.5, 0.478], ["N", 0.0, 0.8333, 0.478], ["N", 1.0, 0.3333, 0.478], ["Ga", 0.1667, 0.6667, 0.4359], ["Ga", 0.3333, 1.0, 0.4359], ["Ga", 0.1667, 0.1667, 0.4359], ["Ga", 0.3333, 0.5, 0.4359], ["Ga", 0.5, 0.8333, 0.4359], ["Ga", 0.5, 0.3333, 0.4359], ["Ga", 0.6667, 0.6667, 0.4359], ["Ga", 0.8333, 1.0, 0.4359], ["Ga", 0.6667, 0.1667, 0.4359], ["Ga", 0.8333, 0.5, 0.4359], ["Ga", 0.0, 0.8333, 0.4359], ["Ga", 1.0, 0.3333, 0.4359], ["N", 0.0, 0.5, 0.4222], ["N", 0.1667, 0.8333, 0.4222], ["N", 0.0, 0.0, 0.4222], ["N", 0.1667, 0.3333, 0.4222], ["N", 0.3333, 0.6667, 0.4222], ["N", 0.3333, 0.1667, 0.4222], ["N", 0.5, 0.5, 0.4222], ["N", 0.6667, 0.8333, 0.4222], ["N", 0.5, 0.0, 0.4222], ["N", 0.6667, 0.3333, 0.4222], ["N", 0.8333, 0.6667, 0.4222], ["N", 0.8333, 0.1667, 0.4222], ["Ga", 0.0, 0.5, 0.3801], ["Ga", 0.1667, 0.8333, 0.3801], ["Ga", 0.0, 0.0, 0.3801], ["Ga", 0.1667, 0.3333, 0.3801], ["Ga", 0.3333, 0.6667, 0.3801], ["Ga", 0.3333, 0.1667, 0.3801], ["Ga", 0.5, 0.5, 0.3801], ["Ga", 0.6667, 0.8333, 0.3801], ["Ga", 0.5, 0.0, 0.3801], ["Ga", 0.6667, 0.3333, 0.3801], ["Ga", 0.8333, 0.6667, 0.3801], ["Ga", 0.8333, 0.1667, 0.3801], ["N", 0.1667, 0.6667, 0.3663], ["N", 0.3333, 1.0, 0.3663], ["N", 0.1667, 0.1667, 0.3663], ["N", 0.3333, 0.5, 0.3663], ["N", 0.5, 0.8333, 0.3663], ["N", 0.5, 0.3333, 0.3663], ["N", 0.6667, 0.6667, 0.3663], ["N", 0.8333, 1.0, 0.3663], ["N", 0.6667, 0.1667, 0.3663], ["N", 0.8333, 0.5, 0.3663], ["N", 0.0, 0.8333, 0.3663], ["N", 1.0, 0.3333, 0.3663], ["H", 0.3333, 1.0, 0.3444], ["H", 0.1667, 0.1667, 0.3444], ["H", 0.3333, 0.5, 0.3444], ["H", 0.5, 0.8333, 0.3444], ["H", 0.6667, 0.6667, 0.3444], ["H", 0.6667, 0.1667, 0.3444], ["H", 0.8333, 0.5, 0.3444], ["H", 0.0, 0.8333, 0.3444], ["H", 1.0, 0.3333, 0.3444], ["Ga", 0.9977, 0.5013, 0.0015], ["Ga", 0.1636, 0.8297, 0.0006], ["Ga", 0.0019, 0.9999, 0.9992], ["Ga", 0.1669, 0.3342, 0.0002], ["Ga", 0.3333, 0.6659, 0.0015], ["Ga", 0.3345, 0.1624, 0.001], ["Ga", 0.4996, 0.4961, 0.9992], ["Ga", 0.666, 0.8312, 0.0007], ["Ga", 0.5027, 0.0003, 0.0013], ["Ga", 0.6665, 0.331, 0.9999], ["Ga", 0.8324, 0.6681, 0.0007], ["Ga", 0.8324, 0.1669, 0.0001], ["N", 0.166, 0.6653, 0.0148], ["N", 0.3326, 0.9958, 0.0142], ["N", 0.1679, 0.1671, 0.0134], ["N", 0.3349, 0.4986, 0.0136], ["N", 0.5004, 0.8325, 0.0145], ["N", 0.5, 0.3314, 0.0138], ["N", 0.6631, 0.6631, 0.0138], ["N", 0.8346, 1.0, 0.0134], ["N", 0.6675, 0.1671, 0.0146], ["N", 0.8301, 0.4996, 0.0142], ["N", 0.9993, 0.8336, 0.0142], ["N", 0.0001, 0.3336, 0.0137], ["Ga", 0.1667, 0.6668, 0.0563], ["Ga", 0.3332, 0.9993, 0.0561], ["Ga", 0.1666, 0.1665, 0.0556], ["Ga", 0.3339, 0.4997, 0.0558], ["Ga", 0.5002, 0.8333, 0.0562], ["Ga", 0.5003, 0.3334, 0.0558], ["Ga", 0.666, 0.6659, 0.0558], ["Ga", 0.8338, 0.0001, 0.0556], ["Ga", 0.6671, 0.1671, 0.0562], ["Ga", 0.8326, 0.4998, 0.056], ["Ga", 0.0, 0.8337, 0.0559], ["Ga", 0.0001, 0.3332, 0.0559], ["N", 0.0, 0.5, 0.0696], ["N", 0.1667, 0.8333, 0.0696], ["N", 0.0, 0.0, 0.0696], ["N", 0.1667, 0.3333, 0.0696], ["N", 0.3333, 0.6667, 0.0696], ["N", 0.3333, 0.1667, 0.0696], ["N", 0.5, 0.5, 0.0696], ["N", 0.6667, 0.8333, 0.0696], ["N", 0.5, 0.0, 0.0696], ["N", 0.6667, 0.3333, 0.0696], ["N", 0.8333, 0.6667, 0.0696], ["N", 0.8333, 0.1667, 0.0696], ["Ga", 0.0, 0.5, 0.1117], ["Ga", 0.1667, 0.8333, 0.1117], ["Ga", 0.0, 0.0, 0.1117], ["Ga", 0.1667, 0.3333, 0.1117], ["Ga", 0.3333, 0.6667, 0.1117], ["Ga", 0.3333, 0.1667, 0.1117], ["Ga", 0.5, 0.5, 0.1117], ["Ga", 0.6667, 0.8333, 0.1117], ["Ga", 0.5, 0.0, 0.1117], ["Ga", 0.6667, 0.3333, 0.1117], ["Ga", 0.8333, 0.6667, 0.1117], ["Ga", 0.8333, 0.1667, 0.1117], ["N", 0.1667, 0.6667, 0.1255], ["N", 0.3333, 1.0, 0.1255], ["N", 0.1667, 0.1667, 0.1255], ["N", 0.3333, 0.5, 0.1255], ["N", 0.5, 0.8333, 0.1255], ["N", 0.5, 0.3333, 0.1255], ["N", 0.6667, 0.6667, 0.1255], ["N", 0.8333, 1.0, 0.1255], ["N", 0.6667, 0.1667, 0.1255], ["N", 0.8333, 0.5, 0.1255], ["N", 0.0, 0.8333, 0.1255], ["N", 1.0, 0.3333, 0.1255], ["Ga", 0.1667, 0.6667, 0.1676], ["Ga", 0.3333, 1.0, 0.1676], ["Ga", 0.1667, 0.1667, 0.1676], ["Ga", 0.3333, 0.5, 0.1676], ["Ga", 0.5, 0.8333, 0.1676], ["Ga", 0.5, 0.3333, 0.1676], ["Ga", 0.6667, 0.6667, 0.1676], ["Ga", 0.8333, 1.0, 0.1676], ["Ga", 0.6667, 0.1667, 0.1676], ["Ga", 0.8333, 0.5, 0.1676], ["Ga", 0.0, 0.8333, 0.1676], ["Ga", 1.0, 0.3333, 0.1676], ["N", 0.0, 0.5, 0.1814], ["N", 0.1667, 0.8333, 0.1814], ["N", 0.0, 0.0, 0.1814], ["N", 0.1667, 0.3333, 0.1814], ["N", 0.3333, 0.6667, 0.1814], ["N", 0.3333, 0.1667, 0.1814], ["N", 0.5, 0.5, 0.1814], ["N", 0.6667, 0.8333, 0.1814], ["N", 0.5, 0.0, 0.1814], ["N", 0.6667, 0.3333, 0.1814], ["N", 0.8333, 0.6667, 0.1814], ["N", 0.8333, 0.1667, 0.1814], ["Ga", 0.0, 0.5, 0.2235], ["Ga", 0.1667, 0.8333, 0.2235], ["Ga", 0.0, 0.0, 0.2235], ["Ga", 0.1667, 0.3333, 0.2235], ["Ga", 0.3333, 0.6667, 0.2235], ["Ga", 0.3333, 0.1667, 0.2235], ["Ga", 0.5, 0.5, 0.2235], ["Ga", 0.6667, 0.8333, 0.2235], ["Ga", 0.5, 0.0, 0.2235], ["Ga", 0.6667, 0.3333, 0.2235], ["Ga", 0.8333, 0.6667, 0.2235], ["Ga", 0.8333, 0.1667, 0.2235], ["N", 0.1667, 0.6667, 0.2372], ["N", 0.3333, 1.0, 0.2372], ["N", 0.1667, 0.1667, 0.2372], ["N", 0.3333, 0.5, 0.2372], ["N", 0.5, 0.8333, 0.2372], ["N", 0.5, 0.3333, 0.2372], ["N", 0.6667, 0.6667, 0.2372], ["N", 0.8333, 1.0, 0.2372], ["N", 0.6667, 0.1667, 0.2372], ["N", 0.8333, 0.5, 0.2372], ["N", 0.0, 0.8333, 0.2372], ["N", 1.0, 0.3333, 0.2372], ["H", 0.3333, 1.0, 0.2592], ["H", 0.1667, 0.1667, 0.2592], ["H", 0.3333, 0.5, 0.2592], ["H", 0.5, 0.8333, 0.2592], ["H", 0.6667, 0.6667, 0.2592], ["H", 0.6667, 0.1667, 0.2592], ["H", 0.8333, 0.5, 0.2592], ["H", 0.0, 0.8333, 0.2592], ["H", 1.0, 0.3333, 0.2592], ["O", 0.6657, 0.5993, 0.7414], ["O", 0.3371, 0.1581, 0.6451], ["O", 0.3613, 0.4778, 0.744], ["O", 0.4958, 0.4777, 0.9581], ["Mg", 0.835, 0.6816, 0.888], ["Mg", 0.7115, 0.3798, 0.878], ["Mg", 0.7129, 0.9098, 0.8321], ["O", 0.0236, 0.8054, 0.9054], ["Mg", 0.9889, 0.4737, 0.7155], ["Mg", 0.3091, 0.9722, 0.6622], ["Mg", 0.8542, 0.6323, 0.7309], ["Nd", 0.7285, 0.4652, 0.7966], ["Mg", 0.0103, 0.8403, 0.6589], ["Mg", 0.6373, 0.3237, 0.7359], ["Mg", 0.102, 0.9192, 0.7647], ["O", 0.0261, 0.3506, 0.7402], ["Nd", 0.3856, 0.1273, 0.8128], ["Mg", 0.0028, 0.1383, 0.7731], ["O", 0.9912, 0.5098, 0.9618], ["Nd", 0.7309, 0.836, 0.7236], ["Mg", 0.3154, 0.3039, 0.9449], ["O", 0.5097, 0.0162, 0.8189], ["O", 0.5987, 0.3786, 0.6989], ["Mg", 0.5021, 0.4895, 0.7126], ["Mg", 0.8447, 0.5043, 0.6642], ["Mg", 0.1362, 0.7182, 0.7889], ["Mg", 0.1874, 0.7828, 0.896], ["O", 0.5503, 0.2248, 0.9003], ["O", 0.3239, 0.956, 0.9149], ["O", 0.7895, 0.5596, 0.8542], ["Mg", 0.1739, 0.1757, 0.6645], ["Nd", 0.194, 0.4053, 0.8835], ["O", 0.6468, 0.1537, 0.7309], ["Mg", 0.8351, 0.8455, 0.941], ["O", 0.8179, 0.5065, 0.913], ["O", 0.3304, 0.3487, 0.6895], ["Mg", 0.8449, 0.3511, 0.94], ["O", 0.6669, 0.8302, 0.961], ["O", 0.1583, 0.8224, 0.9607], ["O", 0.0356, 0.1688, 0.6967], ["Mg", 0.8751, 0.1873, 0.8851], ["Mg", 0.9551, 0.3803, 0.7764], ["Nd", 0.3325, 0.6896, 0.7349], ["O", 0.9929, 0.3266, 0.9157], ["Mg", 0.1807, 0.6595, 0.6641], ["Mg", 0.5031, 0.8234, 0.665], ["O", 0.8498, 0.3298, 0.8616], ["Mg", 0.0827, 0.0461, 0.7179], ["O", 0.9772, 0.5398, 0.803], ["Nd", 0.4755, 0.9868, 0.8762], ["O", 0.857, 0.0221, 0.9124], ["O", 0.3177, 0.822, 0.693], ["O", 0.6673, 0.3476, 0.6443], ["Mg", 0.6757, 0.9951, 0.9431], ["O", 0.977, 0.6363, 0.6981], ["O", 0.19, 0.8064, 0.7512], ["O", 0.2537, 0.7994, 0.8568], ["O", 0.2856, 0.6696, 0.7914], ["Nd", 0.5601, 0.5669, 0.8451], ["Mg", 0.8889, 0.8303, 0.8144], ["Mg", 0.1853, 0.3607, 0.7154], ["Mg", 0.9428, 0.1973, 0.8245], ["O", 0.9971, 0.0009, 0.6438], ["Mg", 0.6943, 0.1911, 0.8345], ["O", 0.0104, 0.0034, 0.9592], ["O", 0.8386, 0.0501, 0.7485], ["O", 0.2918, 0.1204, 0.8559], ["O", 0.7192, 0.0488, 0.8599], ["O", 0.6657, 0.3259, 0.9597], ["O", 0.0066, 0.5072, 0.6433], ["O", 0.8284, 0.6707, 0.6464], ["O", 0.3397, 0.1549, 0.961], ["O", 0.3265, 0.6649, 0.9617], ["Mg", 0.3541, 0.7324, 0.8316], ["O", 0.5125, 0.2869, 0.7719], ["O", 0.7041, 0.6685, 0.8034], ["Mg", 0.1459, 0.8183, 0.711], ["O", 0.0714, 0.8523, 0.8039], ["O", 0.1822, 0.52, 0.6947], ["O", 0.5334, 0.7604, 0.8477], ["O", 0.8684, 0.3283, 0.6898], ["O", 0.7023, 0.7145, 0.9093], ["Mg", 0.3882, 0.2436, 0.8878], ["Nd", 0.6413, 0.0393, 0.77], ["Mg", 0.9945, 0.1688, 0.9401], ["O", 0.5113, 0.0015, 0.9613], ["Mg", 0.178, 0.994, 0.939], ["O", 0.9596, 0.8485, 0.7338], ["O", 0.4161, 0.4584, 0.8027], ["O", 0.1577, 0.9748, 0.6886], ["Mg", 0.5465, 0.6135, 0.7726], ["O", 0.3422, 0.6642, 0.6435], ["Nd", 0.014, 0.5597, 0.85], ["Mg", 0.3464, 0.3197, 0.7667], ["O", 0.5891, 0.2955, 0.8363], ["O", 0.0315, 0.201, 0.8614], ["Nd", 0.4864, 0.6553, 0.9277], ["Nd", 0.6477, 0.1664, 0.6773], ["Nd", 0.0642, 0.0174, 0.8731], ["O", 0.7986, 0.2314, 0.7995], ["Mg", 0.6477, 0.6643, 0.6561], ["O", 0.8788, 0.0067, 0.8073], ["Mg", 0.6804, 0.4999, 0.9423], ["Mg", 0.9811, 0.6648, 0.941], ["Mg", 0.1434, 0.501, 0.9436], ["O", 0.0783, 0.3097, 0.796], ["O", 0.8285, 0.6752, 0.9609], ["O", 0.1705, 0.3412, 0.9595], ["Mg", 0.331, 0.4968, 0.6632], ["O", 0.8366, 0.1752, 0.6419], ["O", 0.8284, 0.1711, 0.9603], ["O", 0.1569, 0.8124, 0.6424], ["O", 0.2066, 0.6217, 0.9089], ["O", 0.1692, 0.1249, 0.7585], ["Mg", 0.4857, 0.3371, 0.663], ["O", 0.6705, 0.8392, 0.6418], ["O", 0.4932, 0.495, 0.6417], ["Mg", 0.2461, 0.4792, 0.8036], ["O", 0.8279, 0.8408, 0.8568], ["O", 0.5553, 0.793, 0.7571], ["O", 0.5532, 0.8824, 0.91], ["Mg", 0.7122, 0.8826, 0.8869], ["O", 0.4246, 0.4428, 0.8902], ["O", 0.7161, 0.9952, 0.6913], ["O", 0.5372, 0.6699, 0.6909], ["O", 0.4861, 0.9842, 0.6451], ["O", 0.8357, 0.4629, 0.7509], ["O", 0.2083, 0.1732, 0.9118], ["Mg", 0.002, 0.3387, 0.6598], ["Mg", 0.8765, 0.1814, 0.7165], ["Mg", 0.3383, 0.8394, 0.9459], ["O", 0.218, 0.5276, 0.8435], ["Mg", 0.4998, 0.1552, 0.9411], ["Mg", 0.8329, 0.0128, 0.6575], ["O", 0.1645, 0.3334, 0.6429]]}, "structure_after_r2scan": {"lattice_angstrom": [[9.567, 5.524, 0.0], [-9.567, 5.524, 0.0], [0.0, 0.0, 46.487]], "sites_fractional": [["Ga", 0.0015, 0.5029, 0.6035], ["Ga", 0.1668, 0.8296, 0.6028], ["Ga", 0.0014, 0.0016, 0.6038], ["Ga", 0.1665, 0.3337, 0.6033], ["Ga", 0.3353, 0.6665, 0.6033], ["Ga", 0.3352, 0.1661, 0.6048], ["Ga", 0.4979, 0.4982, 0.6022], ["Ga", 0.6665, 0.8362, 0.602], ["Ga", 0.4999, 0.9991, 0.6051], ["Ga", 0.6668, 0.3338, 0.6048], ["Ga", 0.8321, 0.6668, 0.6048], ["Ga", 0.8337, 0.1707, 0.6027], ["N", 0.1687, 0.6659, 0.5891], ["N", 0.3337, 0.9994, 0.5905], ["N", 0.1688, 0.1667, 0.5903], ["N", 0.3327, 0.4995, 0.5891], ["N", 0.4997, 0.835, 0.5894], ["N", 0.5, 0.3318, 0.5899], ["N", 0.6673, 0.6675, 0.5899], ["N", 0.8357, 0.0029, 0.5896], ["N", 0.6643, 0.1664, 0.5902], ["N", 0.8329, 0.5017, 0.5905], ["N", 0.9991, 0.8326, 0.5905], ["N", 0.0011, 0.3361, 0.5894], ["Ga", 0.167, 0.6663, 0.5476], ["Ga", 0.3339, 0.0003, 0.5483], ["Ga", 0.1674, 0.1668, 0.5481], ["Ga", 0.333, 0.5, 0.5475], ["Ga", 0.4996, 0.8339, 0.5477], ["Ga", 0.5, 0.3326, 0.548], ["Ga", 0.6672, 0.6667, 0.5478], ["Ga", 0.8341, 0.0007, 0.5477], ["Ga", 0.6658, 0.1665, 0.5482], ["Ga", 0.8331, 0.5002, 0.5483], ["Ga", 0.9995, 0.833, 0.5481], ["Ga", 0.0004, 0.334, 0.5477], ["N", 0.0, 0.5, 0.5339], ["N", 0.1667, 0.8333, 0.5339], ["N", 0.0, 0.0, 0.5339], ["N", 0.1667, 0.3333, 0.5339], ["N", 0.3333, 0.6667, 0.5339], ["N", 0.3333, 0.1667, 0.5339], ["N", 0.5, 0.5, 0.5339], ["N", 0.6667, 0.8333, 0.5339], ["N", 0.5, 0.0, 0.5339], ["N", 0.6667, 0.3333, 0.5339], ["N", 0.8333, 0.6667, 0.5339], ["N", 0.8333, 0.1667, 0.5339], ["Ga", 0.0, 0.5, 0.4918], ["Ga", 0.1667, 0.8333, 0.4918], ["Ga", 0.0, 0.0, 0.4918], ["Ga", 0.1667, 0.3333, 0.4918], ["Ga", 0.3333, 0.6667, 0.4918], ["Ga", 0.3333, 0.1667, 0.4918], ["Ga", 0.5, 0.5, 0.4918], ["Ga", 0.6667, 0.8333, 0.4918], ["Ga", 0.5, 0.0, 0.4918], ["Ga", 0.6667, 0.3333, 0.4918], ["Ga", 0.8333, 0.6667, 0.4918], ["Ga", 0.8333, 0.1667, 0.4918], ["N", 0.1667, 0.6667, 0.478], ["N", 0.3333, 1.0, 0.478], ["N", 0.1667, 0.1667, 0.478], ["N", 0.3333, 0.5, 0.478], ["N", 0.5, 0.8333, 0.478], ["N", 0.5, 0.3333, 0.478], ["N", 0.6667, 0.6667, 0.478], ["N", 0.8333, 1.0, 0.478], ["N", 0.6667, 0.1667, 0.478], ["N", 0.8333, 0.5, 0.478], ["N", 0.0, 0.8333, 0.478], ["N", 1.0, 0.3333, 0.478], ["Ga", 0.1667, 0.6667, 0.4359], ["Ga", 0.3333, 1.0, 0.4359], ["Ga", 0.1667, 0.1667, 0.4359], ["Ga", 0.3333, 0.5, 0.4359], ["Ga", 0.5, 0.8333, 0.4359], ["Ga", 0.5, 0.3333, 0.4359], ["Ga", 0.6667, 0.6667, 0.4359], ["Ga", 0.8333, 1.0, 0.4359], ["Ga", 0.6667, 0.1667, 0.4359], ["Ga", 0.8333, 0.5, 0.4359], ["Ga", 0.0, 0.8333, 0.4359], ["Ga", 1.0, 0.3333, 0.4359], ["N", 0.0, 0.5, 0.4222], ["N", 0.1667, 0.8333, 0.4222], ["N", 0.0, 0.0, 0.4222], ["N", 0.1667, 0.3333, 0.4222], ["N", 0.3333, 0.6667, 0.4222], ["N", 0.3333, 0.1667, 0.4222], ["N", 0.5, 0.5, 0.4222], ["N", 0.6667, 0.8333, 0.4222], ["N", 0.5, 0.0, 0.4222], ["N", 0.6667, 0.3333, 0.4222], ["N", 0.8333, 0.6667, 0.4222], ["N", 0.8333, 0.1667, 0.4222], ["Ga", 0.0, 0.5, 0.3801], ["Ga", 0.1667, 0.8333, 0.3801], ["Ga", 0.0, 0.0, 0.3801], ["Ga", 0.1667, 0.3333, 0.3801], ["Ga", 0.3333, 0.6667, 0.3801], ["Ga", 0.3333, 0.1667, 0.3801], ["Ga", 0.5, 0.5, 0.3801], ["Ga", 0.6667, 0.8333, 0.3801], ["Ga", 0.5, 0.0, 0.3801], ["Ga", 0.6667, 0.3333, 0.3801], ["Ga", 0.8333, 0.6667, 0.3801], ["Ga", 0.8333, 0.1667, 0.3801], ["N", 0.1667, 0.6667, 0.3663], ["N", 0.3333, 1.0, 0.3663], ["N", 0.1667, 0.1667, 0.3663], ["N", 0.3333, 0.5, 0.3663], ["N", 0.5, 0.8333, 0.3663], ["N", 0.5, 0.3333, 0.3663], ["N", 0.6667, 0.6667, 0.3663], ["N", 0.8333, 1.0, 0.3663], ["N", 0.6667, 0.1667, 0.3663], ["N", 0.8333, 0.5, 0.3663], ["N", 0.0, 0.8333, 0.3663], ["N", 1.0, 0.3333, 0.3663], ["H", 0.3333, 1.0, 0.3444], ["H", 0.1667, 0.1667, 0.3444], ["H", 0.3333, 0.5, 0.3444], ["H", 0.5, 0.8333, 0.3444], ["H", 0.6667, 0.6667, 0.3444], ["H", 0.6667, 0.1667, 0.3444], ["H", 0.8333, 0.5, 0.3444], ["H", 0.0, 0.8333, 0.3444], ["H", 1.0, 0.3333, 0.3444], ["Ga", 0.9983, 0.5023, 0.001], ["Ga", 0.1644, 0.8301, 0.0001], ["Ga", 0.0023, 0.0004, 0.9987], ["Ga", 0.1671, 0.3346, 0.0], ["Ga", 0.3344, 0.6667, 0.0011], ["Ga", 0.3351, 0.1629, 0.0003], ["Ga", 0.4996, 0.4975, 0.9985], ["Ga", 0.6652, 0.8316, 0.0001], ["Ga", 0.5039, 0.0018, 0.0009], ["Ga", 0.6664, 0.332, 0.9989], ["Ga", 0.8326, 0.6689, 0.0006], ["Ga", 0.8323, 0.1676, 0.9996], ["N", 0.1667, 0.6659, 0.0145], ["N", 0.3333, 0.9966, 0.0139], ["N", 0.1685, 0.1674, 0.0131], ["N", 0.3353, 0.4993, 0.0135], ["N", 0.5009, 0.8338, 0.0143], ["N", 0.5004, 0.3326, 0.0132], ["N", 0.6633, 0.6639, 0.0136], ["N", 0.8347, 0.0005, 0.013], ["N", 0.6681, 0.1689, 0.0142], ["N", 0.8305, 0.5002, 0.0137], ["N", 0.0004, 0.8344, 0.0139], ["N", 0.0003, 0.3344, 0.0134], ["Ga", 0.1667, 0.6668, 0.0561], ["Ga", 0.3333, 0.9994, 0.0558], ["Ga", 0.1667, 0.1666, 0.0554], ["Ga", 0.334, 0.4998, 0.0556], ["Ga", 0.5003, 0.8336, 0.056], ["Ga", 0.5005, 0.3337, 0.0554], ["Ga", 0.6658, 0.666, 0.0556], ["Ga", 0.8338, 0.0002, 0.0553], ["Ga", 0.6671, 0.1674, 0.0559], ["Ga", 0.8325, 0.4998, 0.0557], ["Ga", 0.0001, 0.8338, 0.0558], ["Ga", 0.0, 0.3334, 0.0556], ["N", 0.0, 0.5, 0.0696], ["N", 0.1667, 0.8333, 0.0696], ["N", 0.0, 0.0, 0.0696], ["N", 0.1667, 0.3333, 0.0696], ["N", 0.3333, 0.6667, 0.0696], ["N", 0.3333, 0.1667, 0.0696], ["N", 0.5, 0.5, 0.0696], ["N", 0.6667, 0.8333, 0.0696], ["N", 0.5, 0.0, 0.0696], ["N", 0.6667, 0.3333, 0.0696], ["N", 0.8333, 0.6667, 0.0696], ["N", 0.8333, 0.1667, 0.0696], ["Ga", 0.0, 0.5, 0.1117], ["Ga", 0.1667, 0.8333, 0.1117], ["Ga", 0.0, 0.0, 0.1117], ["Ga", 0.1667, 0.3333, 0.1117], ["Ga", 0.3333, 0.6667, 0.1117], ["Ga", 0.3333, 0.1667, 0.1117], ["Ga", 0.5, 0.5, 0.1117], ["Ga", 0.6667, 0.8333, 0.1117], ["Ga", 0.5, 0.0, 0.1117], ["Ga", 0.6667, 0.3333, 0.1117], ["Ga", 0.8333, 0.6667, 0.1117], ["Ga", 0.8333, 0.1667, 0.1117], ["N", 0.1667, 0.6667, 0.1255], ["N", 0.3333, 1.0, 0.1255], ["N", 0.1667, 0.1667, 0.1255], ["N", 0.3333, 0.5, 0.1255], ["N", 0.5, 0.8333, 0.1255], ["N", 0.5, 0.3333, 0.1255], ["N", 0.6667, 0.6667, 0.1255], ["N", 0.8333, 1.0, 0.1255], ["N", 0.6667, 0.1667, 0.1255], ["N", 0.8333, 0.5, 0.1255], ["N", 0.0, 0.8333, 0.1255], ["N", 1.0, 0.3333, 0.1255], ["Ga", 0.1667, 0.6667, 0.1676], ["Ga", 0.3333, 1.0, 0.1676], ["Ga", 0.1667, 0.1667, 0.1676], ["Ga", 0.3333, 0.5, 0.1676], ["Ga", 0.5, 0.8333, 0.1676], ["Ga", 0.5, 0.3333, 0.1676], ["Ga", 0.6667, 0.6667, 0.1676], ["Ga", 0.8333, 1.0, 0.1676], ["Ga", 0.6667, 0.1667, 0.1676], ["Ga", 0.8333, 0.5, 0.1676], ["Ga", 0.0, 0.8333, 0.1676], ["Ga", 1.0, 0.3333, 0.1676], ["N", 0.0, 0.5, 0.1814], ["N", 0.1667, 0.8333, 0.1814], ["N", 0.0, 0.0, 0.1814], ["N", 0.1667, 0.3333, 0.1814], ["N", 0.3333, 0.6667, 0.1814], ["N", 0.3333, 0.1667, 0.1814], ["N", 0.5, 0.5, 0.1814], ["N", 0.6667, 0.8333, 0.1814], ["N", 0.5, 0.0, 0.1814], ["N", 0.6667, 0.3333, 0.1814], ["N", 0.8333, 0.6667, 0.1814], ["N", 0.8333, 0.1667, 0.1814], ["Ga", 0.0, 0.5, 0.2235], ["Ga", 0.1667, 0.8333, 0.2235], ["Ga", 0.0, 0.0, 0.2235], ["Ga", 0.1667, 0.3333, 0.2235], ["Ga", 0.3333, 0.6667, 0.2235], ["Ga", 0.3333, 0.1667, 0.2235], ["Ga", 0.5, 0.5, 0.2235], ["Ga", 0.6667, 0.8333, 0.2235], ["Ga", 0.5, 0.0, 0.2235], ["Ga", 0.6667, 0.3333, 0.2235], ["Ga", 0.8333, 0.6667, 0.2235], ["Ga", 0.8333, 0.1667, 0.2235], ["N", 0.1667, 0.6667, 0.2372], ["N", 0.3333, 1.0, 0.2372], ["N", 0.1667, 0.1667, 0.2372], ["N", 0.3333, 0.5, 0.2372], ["N", 0.5, 0.8333, 0.2372], ["N", 0.5, 0.3333, 0.2372], ["N", 0.6667, 0.6667, 0.2372], ["N", 0.8333, 1.0, 0.2372], ["N", 0.6667, 0.1667, 0.2372], ["N", 0.8333, 0.5, 0.2372], ["N", 0.0, 0.8333, 0.2372], ["N", 1.0, 0.3333, 0.2372], ["H", 0.3333, 1.0, 0.2592], ["H", 0.1667, 0.1667, 0.2592], ["H", 0.3333, 0.5, 0.2592], ["H", 0.5, 0.8333, 0.2592], ["H", 0.6667, 0.6667, 0.2592], ["H", 0.6667, 0.1667, 0.2592], ["H", 0.8333, 0.5, 0.2592], ["H", 0.0, 0.8333, 0.2592], ["H", 1.0, 0.3333, 0.2592], ["O", 0.6667, 0.6141, 0.7418], ["O", 0.3399, 0.1628, 0.6452], ["O", 0.3635, 0.4836, 0.7443], ["O", 0.4939, 0.4808, 0.9572], ["Mg", 0.8388, 0.6892, 0.8873], ["Mg", 0.7158, 0.387, 0.8773], ["Mg", 0.714, 0.9084, 0.8318], ["O", 0.029, 0.8092, 0.9051], ["Mg", 0.9858, 0.4816, 0.7164], ["Mg", 0.3135, 0.9766, 0.6621], ["Mg", 0.8481, 0.6376, 0.7286], ["Nd", 0.7358, 0.4766, 0.7942], ["Mg", 0.0115, 0.8379, 0.66], ["Mg", 0.6391, 0.3319, 0.7342], ["Mg", 0.0952, 0.9056, 0.7647], ["O", 0.0368, 0.3682, 0.7399], ["Nd", 0.3995, 0.1524, 0.8124], ["Mg", 0.0, 0.1185, 0.7749], ["O", 0.9933, 0.5122, 0.9611], ["Nd", 0.7297, 0.8468, 0.7255], ["Mg", 0.3142, 0.3034, 0.9447], ["O", 0.5093, 0.032, 0.8188], ["O", 0.6236, 0.412, 0.6976], ["Mg", 0.5093, 0.5039, 0.7128], ["Mg", 0.8366, 0.5025, 0.6651], ["Mg", 0.1294, 0.7027, 0.7875], ["Mg", 0.1914, 0.7785, 0.8959], ["O", 0.5499, 0.2231, 0.8977], ["O", 0.3271, 0.9559, 0.9142], ["O", 0.7968, 0.5695, 0.8533], ["Mg", 0.179, 0.1791, 0.6651], ["Nd", 0.1913, 0.4062, 0.8831], ["O", 0.6265, 0.1519, 0.7288], ["Mg", 0.8316, 0.8456, 0.941], ["O", 0.82, 0.5107, 0.9125], ["O", 0.3406, 0.3571, 0.6897], ["Mg", 0.846, 0.3545, 0.9391], ["O", 0.6627, 0.8287, 0.9605], ["O", 0.1608, 0.8226, 0.9602], ["O", 0.0508, 0.177, 0.6985], ["Mg", 0.8726, 0.1879, 0.8847], ["Mg", 0.9579, 0.3694, 0.7768], ["Nd", 0.3299, 0.6866, 0.7352], ["O", 0.994, 0.3284, 0.9152], ["Mg", 0.1797, 0.6596, 0.6638], ["Mg", 0.4952, 0.8205, 0.6655], ["O", 0.8507, 0.3332, 0.861], ["Mg", 0.0922, 0.0491, 0.7187], ["O", 0.9724, 0.5255, 0.8023], ["Nd", 0.4733, 0.9835, 0.8744], ["O", 0.8535, 0.0222, 0.9126], ["O", 0.3233, 0.8211, 0.6926], ["O", 0.6658, 0.3408, 0.6445], ["Mg", 0.6759, 0.9952, 0.9422], ["O", 0.9793, 0.6448, 0.6966], ["O", 0.1811, 0.7906, 0.7498], ["O", 0.2562, 0.7954, 0.8568], ["O", 0.2824, 0.6601, 0.7905], ["Nd", 0.5621, 0.5638, 0.8441], ["Mg", 0.8873, 0.8202, 0.8165], ["Mg", 0.1919, 0.3686, 0.7154], ["Mg", 0.942, 0.192, 0.8246], ["O", 0.9995, 0.0004, 0.6443], ["Mg", 0.6954, 0.1984, 0.8338], ["O", 0.0097, 0.0032, 0.9586], ["O", 0.8375, 0.0621, 0.75], ["O", 0.2866, 0.1235, 0.8545], ["O", 0.7159, 0.0483, 0.8591], ["O", 0.6651, 0.3292, 0.9585], ["O", 0.004, 0.5092, 0.6432], ["O", 0.8274, 0.6727, 0.6464], ["O", 0.3402, 0.1549, 0.9602], ["O", 0.3294, 0.6665, 0.9614], ["Mg", 0.3475, 0.7196, 0.8315], ["O", 0.5193, 0.3008, 0.7706], ["O", 0.702, 0.6671, 0.8033], ["Mg", 0.1541, 0.8186, 0.7099], ["O", 0.0547, 0.8241, 0.8025], ["O", 0.1873, 0.5231, 0.6935], ["O", 0.5326, 0.7549, 0.8455], ["O", 0.8732, 0.3324, 0.6904], ["O", 0.7, 0.711, 0.9094], ["Mg", 0.3863, 0.2452, 0.8866], ["Nd", 0.6371, 0.0484, 0.7686], ["Mg", 0.9932, 0.1698, 0.9397], ["O", 0.5139, 0.0045, 0.9609], ["Mg", 0.1785, 0.9924, 0.9382], ["O", 0.9534, 0.8551, 0.7334], ["O", 0.4143, 0.4556, 0.8037], ["O", 0.1648, 0.9776, 0.6891], ["Mg", 0.5448, 0.6206, 0.7732], ["O", 0.3408, 0.6642, 0.6428], ["Nd", 0.0107, 0.5598, 0.8484], ["Mg", 0.3476, 0.3234, 0.7665], ["O", 0.5974, 0.3169, 0.8343], ["O", 0.0297, 0.2002, 0.8616], ["Nd", 0.4827, 0.655, 0.9266], ["Nd", 0.6582, 0.1652, 0.6772], ["Nd", 0.0658, 0.0226, 0.8739], ["O", 0.7966, 0.2234, 0.7989], ["Mg", 0.649, 0.6699, 0.6569], ["O", 0.8853, 0.9997, 0.8084], ["Mg", 0.68, 0.5058, 0.9411], ["Mg", 0.98, 0.6674, 0.941], ["Mg", 0.1453, 0.5007, 0.9434], ["O", 0.0782, 0.2966, 0.7953], ["O", 0.8287, 0.6771, 0.9608], ["O", 0.1696, 0.3402, 0.9594], ["Mg", 0.3297, 0.4975, 0.6629], ["O", 0.8396, 0.1773, 0.6421], ["O", 0.8278, 0.1723, 0.9598], ["O", 0.1605, 0.8163, 0.6424], ["O", 0.222, 0.6171, 0.9081], ["O", 0.1742, 0.1167, 0.7599], ["Mg", 0.4925, 0.344, 0.6634], ["O", 0.668, 0.842, 0.6418], ["O", 0.496, 0.5005, 0.6417], ["Mg", 0.2408, 0.47, 0.8037], ["O", 0.8322, 0.8434, 0.858], ["O", 0.5519, 0.8044, 0.757], ["O", 0.5499, 0.8799, 0.9089], ["Mg", 0.7118, 0.8818, 0.8869], ["O", 0.4208, 0.4466, 0.8891], ["O", 0.735, 0.008, 0.6921], ["O", 0.5434, 0.6837, 0.6917], ["O", 0.4912, 0.9894, 0.6455], ["O", 0.8346, 0.4713, 0.749], ["O", 0.2081, 0.1744, 0.9113], ["Mg", 0.005, 0.3447, 0.66], ["Mg", 0.8925, 0.1896, 0.7167], ["Mg", 0.3436, 0.8422, 0.9456], ["O", 0.2055, 0.519, 0.8428], ["Mg", 0.4997, 0.1545, 0.9395], ["Mg", 0.834, 0.0117, 0.657], ["O", 0.1647, 0.3335, 0.6429]]}, "definitions": "The barrier for holes is the channel's valence edge less the insulator's, and that for electrons is the insulator's conduction edge less the channel's. By our own rule, the glass's valence edge passes over one filled level for every 20 anions, which in oxides usually puts it 0.2 to 0.7 eV under the highest, and with nitrogen can put it further. Its conduction edge passes over up to as many empty levels that are spread over fewer than ten atoms.", "run_times": ["r²SCAN and HSE06 on the channel's crystal in our DFT code (4 atoms): 11 s on 16 vCPUs (Intel Xeon).", "melt, quench and vibrations of the glass with PET-MAD, 6 runs (126 atoms): 2,586 to 3,061 s each on 4 vCPUs (AMD EPYC).", "r²SCAN relaxation of the glass in our DFT code, 6 runs (126 atoms): 118 to 537 s each on 16 vCPUs (AMD EPYC, Intel Xeon).", "levels of the glass in our DFT code, once with HSE06 and twice with dielectric-dependent PBE0, 6 runs (126 atoms): 333 to 636 s each on 16 vCPUs (AMD EPYC, Intel Xeon).", "melt and quench of the insulator on the channel with PET-MAD, 10 runs (303 atoms): 688 to 2,067 s each on 16 vCPUs (AMD EPYC, Intel Xeon).", "r²SCAN relaxation of the stack in our DFT code, 10 runs (393 atoms): 474 to 1,076 s each on 16 vCPUs (AMD EPYC, Intel Xeon)."]}